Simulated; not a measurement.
{"formula": "Pu2Si2O7", "space_group": "C2/m", "property": "relaxed structure and formation energy", "method": {"name": "r²SCAN", "program": "dft", "known_error": "On compounds of Pa to Cm in our tests, with or without rVV10, it missed over 50 measured formation enthalpies by 0.07 to 0.08 eV per atom and 147 volumes by 2.2% on average."}, "notes": ["A learned potential took the relaxation's first steps, and DFT finished it. No distortion of lower symmetry was looked for, except any that an order of spins or orbitals brings, so the crystal may be unstable against one.", "The values with spin–orbit coupling rest on a further run, with no atom moved and the spins started along c. All the others leave it out. With Pa to Cm we haven't tested the coupling's effect on the formation energy against measurement, and it can differ much between functionals and between programs.", "The hull is built from a list of measured and predicted phases of these elements, in the same method. Most of those were relaxed by a learned potential and then loosely by DFT, which in a few left the potential's cell as it was.", "In our tests the cohesive energies of Th to Cm missed by up to 1 eV per atom.", "The density takes Pu's mass number as 244.", "A label such as O1 counts that element's sites, in the structure's order.", "A partly filled 5f shell has several states in r²SCAN, and a calculation can end in one that is up to 0.1 eV per atom above the lowest, with another gap and another ranking of the magnetic orders.", "The moments on plutonium are the spins alone, without the orbital moment, which opposes the spin and is usually as large or larger. The real moments on plutonium, and their order, may be quite different, or they may vanish. With five 5f electrons plutonium's real moment is about 1 μB at most, and with six it is zero, so a larger spin here doesn't mean a larger real moment.", "Plutonium has no stable isotope, so this crystal is radioactive.", "Its gap is called direct or indirect in the zone of the magnetic cell, which is twice as large as the crystal's primitive cell and folds its bands. r²SCAN puts the filled 5f levels of plutonium too high and the empty ones too low, so the real gap may be much wider than r²SCAN's, as it was by 1.5 to 2 eV in our tests of three dioxides.", "With spin–orbit coupling a gap in r²SCAN is usually too narrow, so it needn't be nearer the real one than the gap without.", "r²SCAN can choose the wrong magnetic order, or give one to a crystal that really has none."], "caution": "Some of these results are doubtful; see the notes after them.", "structure": {"cell": {"a": 7.195, "b": 9.232, "c": 4.75, "beta": 100.8}, "sites": [["Pu", "4g", 0, 0.3044, 0], ["Si", "4i", 0.2116, 0, 0.4178], ["O", "2c", 0, 0, 0.5], ["O", "4i", 0.3652, 0, 0.7165], ["O", "8j", 0.235, 0.1452, 0.2326]], "relaxed_in": "r²SCAN", "before_relaxation": {"source": "a calculated one from the Alexandria database", "space_group": "C2/m", "cell": {"a": 7.084, "b": 9.345, "c": 4.833, "beta": 101.49}, "sites": [["Pu", "4g", 0, 0.3076, 0], ["Si", "4i", 0.2134, 0, 0.414], ["O", "2c", 0, 0, 0.5], ["O", "4i", 0.3732, 0, 0.7121], ["O", "8j", 0.2339, 0.1452, 0.2285]]}}, "values": {"formation_energy_eV_per_atom": -3.263, "energy_above_hull_meV_per_atom": 29, "cohesive_energy_eV_per_atom": 6.51, "band_gap_eV": 0.99, "gap_is_direct": true, "least_direct_gap_eV": 0.99, "density_g_per_cm3": 7.03, "volume_Å3_per_atom": 14.09, "magnetic_order": "antiferromagnetic", "kind_of_order_is_decided_in_this_method": false, "net_moment_μB_per_formula_unit": 0.0, "formation_energy_with_spin_orbit_eV_per_atom": -3.245, "band_gap_with_spin_orbit_eV": 0.85, "dimensions_of_bonding": 3, "is_polar": false, "nearest_neighbours_Å": {"Si–O": 1.63, "Pu–O": 2.35}, "neighbours": {"Pu": "6 O (4 at 2.35 and 2 at 2.42 Å)", "Si": "4 O (3 at 1.63 and 1 at 1.64 Å) [SiO₄ tetrahedron]", "O1": "2 Si at 1.64 Å (180° apart)", "O2": "1 Si at 1.63 Å and 2 Pu at 2.35 Å", "O3": "1 Si at 1.63 Å and 2 Pu at 2.35 and 2.42 Å"}, "shortest_distances_of_other_pairs_Å": {"Si–Si": 3.28, "Pu–Si": 3.61, "Pu–Pu": 3.61}, "lowest_mixture_of_other_formulas": [{"formula": "Pu2SiO5", "space_group": "C2/c", "share_of_atoms": 0.727, "formation_energy_eV_per_atom": -3.351, "structure_is_by_analogy": true}, {"formula": "SiO2", "space_group": "P3_221", "share_of_atoms": 0.273, "formation_energy_eV_per_atom": -3.021, "structure_is_from": "the Materials Project"}], "energy_above_that_mixture_meV_per_atom": -2}, "notes_on_the_results": {"notes": ["Through its 6 O, Pu shares edges with 3 Pu, and corners with 6 Si. Through its 4 O, Si shares corners with 6 Pu and 1 Si (Si–O–Si 180°).", "The formation energy is relative to distorted δ-Pu (not its usual form, antiferromagnetic in r²SCAN, unlike the real metal), diamond Si and O₂ molecules.", "The crystal lies 29 meV per atom above another structure of this formula, one built by analogy in space group P2_1/m. That structure has a formation energy of −3.292 eV per atom and 14.1 Å³ per atom, and is listed with 22 atoms in its primitive cell. On its own mesh of k-points, that structure's gap is 1.1 eV in r²SCAN (a full calculation may find another magnetic order, and a gap that differs by about 1 eV).", "The magnetic order is undecided, since the lowest states are too close to rank with confidence.", "The gap depends on the order: in r²SCAN and on the same k-points, another state, with a net moment of 10.0 μB per formula unit, has a gap that is 0.16 eV narrower."]}, "run_times": {"relaxation_and_ground_state": ["The learned potential PET-OMat, first guess at the structure, which DFT may not use (11 atoms): 9 s on 4 vCPUs (AMD EPYC).", "r²SCAN single point, 4 runs (11 atoms, spin-polarised): from 40 s (120 k-points, light settings) to 59 s (128 k-points, light settings) on 4 vCPUs (Intel Xeon), summing to 3.4 min.", "r²SCAN single point, 12 runs (spin-polarised): from 17 s (22 atoms, 60 k-points, light settings) to 44 s (22 atoms, 128 k-points) on 16 vCPUs (Intel Xeon), summing to 5.8 min.", "r²SCAN relaxation (11 atoms, 120 k-points, spin-polarised, 8 steps): 51 s on 16 vCPUs (AMD EPYC).", "r²SCAN single point with band energies, 3 runs (22 atoms, spin-polarised): from 29 s (48 k-points, bands at 13 k-points) to 2.3 min (128 k-points, bands at 115 k-points) on 16 vCPUs (Intel Xeon), summing to 4.2 min.", "r²SCAN+SOC single point with band energies, 2 runs (22 atoms, 48 k-points): 4.5 min (bands at 13 k-points) and 16 min (with a search for the band edges over many further k-points) on 16 vCPUs (Intel Xeon).", "Together these used 8.5 vCPU-hours."]}}